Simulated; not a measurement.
{"formula": "CrV3S6", "space_group": "P1", "property": "magnetic ground state among collinear orders", "method": {"name": "r²SCAN", "program": "dft", "known_error": "On metals of V to Ni other than oxides and halides in our tests, it told rightly whether a magnet has a net moment or is an antiferromagnet in 82 of 96, made strong magnets' net moments 14% too large on average, and gave moments to 13 of 22 that have no magnetic order. Its competing phases and elements may have used any of our builds. Put on one zero, their energies agreed within 0.13 meV per atom in nine of ten, but about one magnetic run in fifty ended in another state."}, "notes": ["The moments are spins alone, and a site's is that within a sphere whose radius is about 0.4 of its atom's shortest bond.", "A label such as V3 counts that element's sites, in the structure's order.", "The polarisation is averaged over about 0.1 eV.", "Without a U, r²SCAN can turn an insulating sulfide or selenide with moments into a metal, as r²SCAN did GaV₄S₈ in our tests, though most such metals had no gap in HSE06 either.", "r²SCAN can give a metal moments that are too large, or that the real one lacks, and can choose the wrong order."], "caution": "Some of these results are doubtful; see the notes after them.", "structure": {"cell": {"a": 5.98, "b": 5.985, "c": 6.374, "alpha": 63.63, "beta": 63.61, "gamma": 61.96}, "sites": [["Cr", "1a", 0, 0, 0], ["V", "1a", 0.2956, 0.3117, 0.054], ["V", "1a", 0.4959, 0.5116, 0.5052], ["V", "1a", 0.8003, 0.8016, 0.5512], ["S", "1a", 0.0804, 0.7201, 0.7821], ["S", "1a", 0.2097, 0.5952, 0.2791], ["S", "1a", 0.3976, 0.0974, 0.7626], ["S", "1a", 0.5839, 0.9079, 0.2634], ["S", "1a", 0.7085, 0.4049, 0.8017], ["S", "1a", 0.8994, 0.2135, 0.3006]], "relaxed_in": "r²SCAN", "starting_structure": "a calculated one from the Alexandria database"}, "values": {"magnetic_order": "ferromagnetic", "kind_of_order_is_decided_in_this_method": true, "net_moment_μB_per_formula_unit": 9.0, "magnetisation_T": 0.61, "site_moments_μB": {"Cr": 2.83, "V3": 1.73, "V2": 1.77, "V1": 1.77, "S3": -0.09, "S5": -0.1, "S1": -0.09, "S4": -0.12, "S2": -0.08, "S6": -0.11}, "spin_polarisation_at_fermi_level_percent": 100, "whole_band_gap_of_the_insulating_spin_eV": 1.11, "list_of_orders_from_another_structure_or_filling": [{"order": "parallel spins", "energy_meV_per_magnetic_atom": 0}, {"order": "spins opposed in none of the V–V pairs at 2.99 Å, none of the Cr–V pairs at 3.02 Å, 2/3 of the V–V pairs at 3.51 Å, 1/3 of the Cr–V pairs at 4.42 Å, half of the V–V pairs at 4.43 Å and 2/3 of the Cr–V pairs at 4.45 Å", "energy_meV_per_magnetic_atom": 16.1}, {"order": "spins opposed in none of the V–V pairs at 2.99 Å, none of the Cr–V pairs at 3.02 Å, 1/3 of the V–V pairs at 3.51 Å, 1/3 of the Cr–V pairs at 4.42 Å, 1/3 of the V–V pairs at 4.43 Å and 1/3 of the Cr–V pairs at 4.45 Å", "energy_meV_per_magnetic_atom": 16.2}, {"order": "Cr opposed to V (spins opposed in none of the V–V pairs at 2.99 Å, all of the Cr–V pairs at 3.02 Å, none of the V–V pairs at 3.51 Å, all of the Cr–V pairs at 4.42 Å, none of the V–V pairs at 4.43 Å and all of the Cr–V pairs at 4.45 Å)", "energy_meV_per_magnetic_atom": 17.3}, {"order": "spins opposed in all of the V–V pairs at 2.99 Å, none of the Cr–V pairs at 3.02 Å, all of the V–V pairs at 3.51 Å, none of the Cr–V pairs at 4.42 Å, half of the V–V pairs at 4.43 Å and all of the Cr–V pairs at 4.45 Å", "energy_meV_per_magnetic_atom": 28}]}, "ground_state": {"method": "r²SCAN", "program": "dft", "energy_above_hull_meV_per_atom": 37}, "notes_on_the_results": {"notes": ["By their coarse meshes of k-points, the list's energies can be several meV off.", "The runs in the list of orders had another structure, spin state or filling of the orbitals than the ground state, so their energies don't measure the coupling of its spins.", "The crystal's relaxation began in space group R3 with 10 atoms in the primitive cell, and didn't keep that symmetry.", "This is the lowest state found from 34 collinear starts. The list's distances and energies, per Cr or V atom, are from rougher runs with fewer k-points, on the structure to which parallel spins first relaxed. With the two compared states relaxed and with the full k-points, the best other state lies 5.2 meV per Cr or V atom higher. The list leaves out further states, from +16.5 up.", "Parallel spins gain 21 meV per Cr or V atom by a distortion that changes the crystal's symmetry, to which an opposed order led, and the comparison allows for that.", "It is a half-metal, with its gap in the minority spin."]}}